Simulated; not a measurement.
{"property": "capture of carriers at a defect's level", "host": "wurtzite AlN", "formula": "AlN", "space_group": "P6_3mc", "defect": "an interstitial N", "symbol": "N_i", "level": "(-2/-3)", "series": ["Capture at the levels of N_i in wurtzite AlN", "Capture at the (-2/-3) level of N_i in wurtzite AlN, alone and with a neighbouring defect", "Capture at the (-2/-3) level of interstitials in wurtzite AlN", "Capture at the (-2/-3) level of interstitial N, in several hosts"], "method": "Every value is calculated by DFT, and not measured, in our plane-wave PAW DFT code. Each is under its method's name: the screened hybrid HSE06; DD-r²SCAN, which is r²SCAN with a share of 1/ε∞ = 0.236 of unscreened exact exchange; the middle-range hybrid HISS; or plain r²SCAN, whose gap is too narrow. The cell has 160 sites, on r²SCAN's lattice, with one mean-value k-point and smooth cutoffs centred on 480 eV (HSE06 and HISS) and 510 eV (DD-r²SCAN and r²SCAN). Each charge's start came from a search of many sites, shapes and spins in r²SCAN and HSE06, on an earlier build. HSE06 relaxed those starts. To find two states that a downhill path joins, one charge's structure is then given the other charge and relaxed. Each method relaxed both states at those spins, and followed each along the line through the minima, with closed shells kept unpolarised. Lower electronic states were searched for at both minima's structures, and not at the other points. The points take a looser SCF tolerance than the default, which moved a test's energy by under 0.2 meV. Where the carrier leaves its orbital on the defect, the difference of the two curves is extended as a straight line. Levels have Kumagai and Oba's correction (Phys. Rev. B 89, 195205), and count from that method's own band edges. The ions beyond the cell are added, as a second vibration that a point charge displaces, to the relaxation energies, Huang–Rhys factors, light, barriers and cross-sections. Cross-sections follow Alkauskas, Yan and Van de Walle (Phys. Rev. B 90, 075202), on each method's anharmonic curves. All take HSE06's electron–phonon coupling with the bands within 26 meV of the edge, uncorrected for the cell's charge, and a point charge's Sommerfeld factor at HSE06's harmonic mean mass. That analysis is by our own code. There is no spin–orbit coupling, dispersion term, vibrational entropy or narrowing of the gap by vibrations.", "lab_check": {"result": "This kind missed most of the marks that were set before it was compared with measurements. Only its levels passed. The figures are HSE06's, mostly for Si, Ge and GaN, and no gate oxide or silicon nitride was checked.", "levels": "Passed in HSE06 and DD-r²SCAN, and missed in the other two. 55 of 57 were found, and missed by 0.13 eV on average (10% of the gap), and by up to 0.67. DD-r²SCAN's missed by 0.13, HISS's by 0.18 and r²SCAN's by 0.28. Differences within a host missed by 0.14 eV, which is 90% of their mean size, though those over 0.2 eV had the right sign in 93% of pairs. The only three in oxides (Ga₂O₃ and ZnO) were all about 0.4 eV too shallow (34 to 71% of their depth). HSE06's gaps of GaN and AlN are 8% too narrow, and the other hybrids' 5 to 16% too wide. Oxides' gaps may be further off.", "relaxation_energies": "Missed. 20 were too large by 0.17 eV on average (53% of the measured mean), as an offset and not a factor, and the other hybrids' were larger still. In GaN about 0.07 eV of that comes from how the measured ones are defined. Changes within a host were good to 28%, and those over 0.1 eV had the right sign in 96% of pairs. Ten phonon energies were 37% too low, largely as they leave out the ions beyond the cell.", "light": "Missed. All 16 energies were too low, by 0.45 eV on average (17%; DD-r²SCAN's missed by 12% and HISS's by 11%) and by up to 1.3 in ZnO, though changes over 0.2 eV within a host all had the right sign. Ten widths in GaN were within 11% on average, but their order was unreliable.", "cross_sections": "Missed badly. 30 of 44 got a value. The 16 that release under three times their relaxation energy were off by a median factor of 10, and by up to 10⁵. The other 14 were off by a median factor of about 6,000, and by up to 10¹⁰ or more, nearly all too low, as were all 7 at attractive centres.", "barriers": "Missed. The cross-sections' own had a value for only 11, which missed by 0.02 eV on average, or as much as their size. Of the 16 classical barriers on the curves, 8 were under 0.1 eV, and the rest were 0.12 to 2.3 eV. So a high barrier or a small cross-section here doesn't show that the real capture is slow."}, "known_error": "A random sample, of 69 levels of 25 defects, was repeated in HSE06 in a cell about twice as large, at one k-point. In gaps over 2 eV the levels moved by 0.3% of the gap on average, the relaxation energies by 1.5% of their mean and the barriers by 5% of theirs. In narrower gaps those were 1.3%, 7% and 27%, the last mostly in a few cases. Cross-sections typically moved under twofold, but at worst by over 10⁵ (in Ge). By the later, fuller set of those repeats, about one in nine distances between the minima, and one in seven Huang–Rhys factors, moved by 10% or more. Searching 26 crossings in all coordinates changed their barriers by about 20% of their mean, and lowered 5 by over 0.1 eV. In a small cell, VASP's HSE06 repeated 172 sums of the two relaxation energies to 0.3% of their mean in the wider gaps, and to 0.5% in the narrower. In one more it ended in another electronic state, and was 55% higher. A barrier that rests on an extended curve is rough. Searching 61 defects again, with three times the random moves, found a lower state at 7 of their 183 stable charges (4%).", "definitions": "Q is the mass-weighted distance along the straight line from the higher charge's minimum (x = 0) to the lower's (x = 1). A charge's relaxation energy is its energy at the other's structure above its own minimum. Its phonon energy is from the cell's curvature along Q about that minimum, and its Huang–Rhys factor counts the phonons in its relaxation. A barrier on the curves is the least classical energy at which the two states meet, with the carrier at its band's edge. Tunnelling or a crossing off the line can make a real activation energy far lower, and a repulsive centre's field adds to it. Marcus's is (released − λ)²/4λ, for the mean relaxation energy λ, where the two are within twofold. A capture is inverted if it releases more than the final charge's relaxation energy. Light's energies are vertical ones, between the level and that band's edge. They're given where they lie in the gap and both charges keep the carrier on the defect, and don't show that it glows. A width is at half height, for a Gaussian. It takes one vibration along the line for all those in the cell, and so is narrower than they would give wherever soft and stiff ones both take part. A cross-section is for direct capture by many phonons alone, into one final structure, and is the coefficient over √(3kT/m), with the density-of-states mass. It leaves out capture through excited or hydrogen-like states, other vibrations, Auger capture and light, so a real one can be far larger. The carrier is taken to be in its band, though many oxides trap holes by themselves. A host's atom between the sites, with an empty site beside it, has sometimes just swung aside by about 1 Å, with its bonds whole. A small v is a vacancy.", "band_gap_eV": {"HSE06": 5.59, "DD-r²SCAN": 6.65, "HISS": 6.62, "r²SCAN": 4.91}, "level_above_valence_band_eV": {"HSE06": 4.18, "DD-r²SCAN": 4.72, "HISS": 4.63, "r²SCAN": 3.71}, "distance_between_the_minima_u½Å": {"HSE06": 1.97, "DD-r²SCAN": 2.07, "HISS": 2.12, "r²SCAN": 1.97}, "longest_move_of_an_atom_Å": {"HSE06": 0.32, "DD-r²SCAN": 0.34, "HISS": 0.34, "r²SCAN": 0.32}, "part_of_each_relaxation_energy_from_ions_beyond_the_cell_eV": 0.2, "states": [{"charge": -2, "net_spin_μB": 1, "structure_in_HSE06": "One N lies between the sites, with 3 Al at 1.77 to 1.92 Å and 1 N at 2.08 Å. Of the host's other atoms, these have drawn together: N–Al from 3.08 to 1.97 Å. Of the host's other atoms, these have drawn apart: Al–N from 1.90 to 3.11 Å.", "relaxation_energy_eV": {"HSE06": 1.38, "DD-r²SCAN": 1.48, "HISS": 1.54, "r²SCAN": 1.31}, "phonon_energy_meV": {"HSE06": 52, "DD-r²SCAN": 51, "HISS": 52, "r²SCAN": 50}, "Huang_Rhys_factor": {"HSE06": 25.0, "DD-r²SCAN": 27.0, "HISS": 28.0, "r²SCAN": 24.0}}, {"charge": -3, "net_spin_μB": 0, "structure_in_HSE06": "One N lies between the sites, with 5 Al at 1.78 to 2.03 Å. Of the host's other atoms, these have drawn together: N–Al from 3.08 to 1.90 Å. Of the host's other atoms, these have drawn apart: Al–N from 1.90 to 3.14 Å.", "relaxation_energy_eV": {"HSE06": 1.76, "DD-r²SCAN": 1.9, "HISS": 1.97, "r²SCAN": 1.7}, "phonon_energy_meV": {"HSE06": 64, "DD-r²SCAN": 64, "HISS": 64, "r²SCAN": 63}, "Huang_Rhys_factor": {"HSE06": 26.0, "DD-r²SCAN": 29.0, "HISS": 30.0, "r²SCAN": 26.0}}], "electron_capture": {"reaction": "N_i(-2) + e⁻ → N_i(-3)", "centre": "repulsive", "energy_released_eV": {"HSE06": 1.41, "DD-r²SCAN": 1.93, "HISS": 1.98, "r²SCAN": 1.2}, "barrier_on_the_curves_eV": {"HSE06": 0.02, "DD-r²SCAN": 0.0, "HISS": 0.0, "r²SCAN": 0.03}, "Marcus's_barrier_eV": {"HSE06": 0.0, "DD-r²SCAN": 0.01, "HISS": 0.01, "r²SCAN": 0.02}, "absorbed_light_that_frees_the_carrier_eV": {"HSE06": 2.8, "DD-r²SCAN": 3.4, "HISS": 3.52, "r²SCAN": 2.51}, "direct_multiphonon_cross_section_at_300_K_cm²": {"HSE06": 1.7e-20, "DD-r²SCAN": 3.2e-20, "HISS": 3.3e-20, "r²SCAN": 9.4e-21}, "its_range_among_the_hybrids_in_decades": 0.3, "in_HSE06": {"coupling_eV_per_u½Å": 0.0088, "coupling_taken_at": "N_i(-3)", "Sommerfeld_factor_at_300_K": 0.00012, "coefficient_at_300_K_cm³_per_s": 3.5e-13, "cross_section_cm²": {"150 K": 1.1e-21, "450 K": 5.5e-20}, "its_activation_energy_near_300_K_eV": 0.08}}, "hole_capture": {"reaction": "N_i(-3) + h⁺ → N_i(-2)", "centre": "attractive", "energy_released_eV": {"HSE06": 4.18, "DD-r²SCAN": 4.72, "HISS": 4.63, "r²SCAN": 3.71}, "barrier_on_the_curves_eV": {"HSE06": "not found, as too few points count", "DD-r²SCAN": "not found, as too few points count", "HISS": "not found, as too few points count", "r²SCAN": "not found, as too few points count"}, "Marcus's_barrier_eV": {"HSE06": 1.08, "DD-r²SCAN": 1.36, "HISS": 1.18, "r²SCAN": 0.81}, "emitted_light_eV": {"HSE06": 2.8, "DD-r²SCAN": 3.25, "HISS": 3.1, "r²SCAN": 2.4}, "its_width_at_0_K_eV": {"HSE06": 0.63, "DD-r²SCAN": 0.64, "HISS": 0.65, "r²SCAN": 0.59}, "absorbed_light_that_frees_the_carrier_eV": {"DD-r²SCAN": 6.62, "HISS": 6.61}, "no_cross_section": "The curves give none."}, "agreement_between_methods": {"the_level_lies": {"in the gap's upper half": "HSE06, DD-r²SCAN, HISS and r²SCAN"}, "the_electron's_capture_is": {"not inverted": "HSE06 and r²SCAN", "inverted": "DD-r²SCAN and HISS"}, "the_hole's_capture_is": {"inverted": "HSE06, DD-r²SCAN, HISS and r²SCAN"}, "range_of_λ_among_the_hybrids_as_percent_of_its_mean": 11}, "atoms_in_HSE06": {"orbital_that_takes_the_carrier": "By Löwdin's projections at x = 0.5 and one k-point, which can make like atoms differ, it has 41% on N2 (mostly p), 32% on N1 (mostly p) and 7% on N6 (mostly p), and 2% on the half of the atoms that is furthest from the defect.", "bonds_and_near_distances_that_change_most_Å_from_-2_to_-3": ["Al5–N1 2.414 → 2.031", "Al4–N1 2.392 → 2.020", "N1–N2 2.08 → 2.39", "Al5–N5 1.981 → 2.097", "N4–Al4 1.987 → 2.097", "Al2–N3 1.984 → 2.053", "N2–Al6 1.966 → 1.897"], "columns": "atom | place at x = 0, in Å from the defect's middle | move to x = 1, in Å | moments at x = 0 and 1, in μB | Bader charges likewise", "nearest_atoms": ["N1 | 0.00 0.00 0.00 | 0.23 -0.13 -0.18 | 0.34 0.00 | -2.08 -2.47", "Al1 | -0.82 0.48 -1.49 | 0.03 -0.01 -0.01 | 0.02 0.00 | 2.48 2.47", "Al2 | -0.83 -1.18 1.26 | 0.05 0.06 -0.05 | 0.02 0.00 | 2.50 2.50", "Al3 | 0.60 1.31 1.26 | -0.03 -0.07 -0.05 | 0.02 0.00 | 2.50 2.50", "N2 | -1.15 0.67 1.59 | 0.02 -0.02 0.02 | 0.38 0.00 | -2.09 -2.46", "Al4 | 0.58 -2.04 -1.11 | 0.00 0.12 0.05 | 0.02 0.00 | 2.49 2.49", "Al5 | 2.07 0.53 -1.12 | -0.11 -0.06 0.06 | 0.02 0.00 | 2.48 2.49", "N3 | -0.89 -1.35 3.24 | 0.00 0.00 0.01 | 0.00 0.00 | -2.47 -2.47", "Al6 | -0.94 0.55 3.55 | -0.03 0.01 -0.04 | 0.03 0.00 | 2.50 2.50", "N4 | 0.63 -3.90 -1.79 | 0.00 0.02 0.01 | 0.00 0.00 | -2.48 -2.47", "N5 | 3.71 1.42 -1.79 | -0.02 -0.01 0.01 | 0.00 0.00 | -2.48 -2.47", "N6 | -2.64 1.54 3.35 | -0.04 0.03 0.04 | 0.05 0.00 | -2.45 -2.48"]}, "curves_in_HSE06": {"columns": "x | Q in u½Å | the cell's energy in eV above its own minimum, of N_i(-2) | of N_i(-3). Brackets mark a point that the curve leaves out, as one charge's electrons are changing their state there or before it, and a dash one that wasn't obtained.", "points": ["-1.49 | -2.93 | (1.528) | –", "-1.03 | -2.02 | 1.368 | (4.444)", "-0.68 | -1.34 | 0.608 | (3.844)", "-0.34 | -0.67 | 0.148 | 2.689", "0.00 | 0.00 | 0.000 | 1.563", "0.25 | 0.49 | 0.076 | 0.908", "0.50 | 0.98 | 0.299 | 0.419", "0.75 | 1.47 | 0.667 | 0.110", "1.00 | 1.97 | 1.183 | 0.000", "1.29 | 2.53 | 1.961 | 0.165", "1.54 | 3.02 | (2.769) | 0.631", "1.78 | 3.49 | – | 1.437", "2.01 | 3.95 | – | 2.645"]}, "host_crystal": {"primitive_cell_Å": ["3.1071 0.0000 0.0000", "-1.5536 2.6908 0.0000", "0.0000 0.0000 4.9789"], "supercell_matrix": [[-4, 0, 0], [1, -2, 2], [2, 5, 0]], "nearest_image_Å": 12.4, "means_over_directions_in_r²SCAN": {"optical_permittivity": 4.24, "static_permittivity": 8.23, "mean_longitudinal_optical_phonon_meV": 113}, "masses_of_one_band_and_valley_in_HSE06": {"electron": {"density_of_states": 0.3, "harmonic_mean": 0.3}, "hole": {"density_of_states": 1.6, "harmonic_mean": 0.64}}}, "notes_on_the_results": {"notes_with_values_in_HSE06_unless_they_name_another_method": ["N_i(-2) is never the lowest charge (a negative U), by at least 0.81 eV: -1 and -3 are equal at 4.99 eV from the valence band's edge."]}, "run_times": ["HSE06 relaxation and search for lower electronic states in our DFT code, 3 runs (161 atoms): 15 to 27 s each on one H100.", "HSE06 in our DFT code: both charges' relaxations, the points of both curves, and the searches for lower electronic states (161 atoms): 98 s on one H100.", "HSE06 relaxation of the perfect supercell, and band edges in the primitive cell, in our DFT code (160 atoms): 16 s on one H200.", "HSE06 electron–phonon couplings with the band edges in our DFT code (161 atoms): 86 s on one H100.", "DD-r²SCAN in our DFT code: both charges' relaxations, the points of both curves, and the searches for lower electronic states (161 atoms): 153 s on one H100.", "DD-r²SCAN relaxation of the perfect supercell, and band edges in the primitive cell, in our DFT code (160 atoms): 17 s on one H200.", "HISS in our DFT code: both charges' relaxations, the points of both curves, and the searches for lower electronic states (161 atoms): 137 s on one H100.", "HISS relaxation of the perfect supercell, and band edges in the primitive cell, in our DFT code (160 atoms): 34 s on one H200.", "r²SCAN in our DFT code: both charges' relaxations, the points of both curves, and the searches for lower electronic states (161 atoms): 431 s on 32 vCPUs (AMD EPYC 9755).", "r²SCAN relaxation of the perfect supercell, and band edges in the primitive cell, in our DFT code (160 atoms): 12 s on one H200."]}